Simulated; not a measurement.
{"formula": "LiBO2", "space_group": "P2_1/c", "property": "relaxed structure and ground state", "method": {"name": "r²SCAN+D4", "program": "dft", "in_general": "The crystal is relaxed with density functional theory in a plane-wave PAW code, using r²SCAN+D4, with spin. That is r²SCAN, a meta-GGA functional, with the D4 correction for dispersion forces. DFT starts from a learned potential's guess (PET-MAD or PET-OMat) where that lies near the starting structure, and from the starting structure too where the guess goes far. A few collinear magnetic orders are tried wherever a moment survives, and the relaxation keeps the starting symmetry unless such an order lowers it. All this is at 0 K, for perfectly ordered crystals, without zero-point energy, spin–orbit coupling or a Hubbard U. D4 adds an attraction between pairs of atoms, whose strength goes by their elements, their numbers of neighbours and their estimated charges, and a term for triples. For many elements the pairs' strength can change abruptly with the number of neighbours, which put steps of up to 40 meV per atom in the energies of their measured crystals as we scaled the cells. Such steps turned up with Be, Na, Mg, K, Ca, Cr, Mn, Fe, Co, Ni, Rb, Sr, Tc, Ru, Pd, In, Sn, Cs, Ba, Eu, Re, Os, Tl and Pb, though seldom with some of them. Smaller ones, of up to about 7 meV per atom, also turned up with some of the other elements, most often Mo and W."}, "values": {"volume_Å3_per_atom": 9.03, "density_g_per_cm3": 2.29, "formation_energy_eV_per_atom": -2.567, "band_gap_eV": 6.43, "least_direct_gap_eV": 6.43, "magnetic_order": "none"}, "structure": {"cell": {"a": 5.842, "b": 4.349, "c": 6.327, "beta": 116.02}, "sites": [["Li", "4e", 0.0676, 0.2112, 0.1576], ["B", "4e", 0.3756, 0.6749, 0.2285], ["O", "4e", 0.1456, 0.7241, 0.6858], ["O", "4e", 0.4153, 0.145, 0.7418]], "relaxed_in": "r²SCAN+D4", "starting_structure": "a measured one from the Crystallography Open Database", "before_relaxation": {"space_group": "P2_1/c", "cell": {"a": 5.838, "b": 4.348, "c": 6.449, "beta": 115.12}, "sites": [["Li", "4e", 0.0678, 0.2131, 0.1563], ["B", "4e", 0.3767, 0.6735, 0.228], ["O", "4e", 0.1452, 0.7259, 0.6831], ["O", "4e", 0.4154, 0.145, 0.7408]]}}, "measured": ["Measured at an unlisted temperature: a = 5.838 Å, b = 4.348 Å, c = 6.449 Å and β = 115.12° (Zachariasen, Acta Crystallographica 17, 749, 1964; COD 2310701). The relaxed volume is 2.5% smaller. In the measured cell, the relaxed fractional coordinates put every atom within 0.02 Å of its measured place."], "notes_on_the_results": {"notes": ["Relaxed LiBO₂: space group P2_1/c, 16 atoms in the primitive cell, 9.03 Å³ per atom, 2.29 g/cm³", "Neighbours: Li has 5 O (4 at 1.92 to 1.98 and 1 at 2.49 Å). B has 3 O (1 at 1.32, 1 at 1.39 and 1 at 1.41 Å). O1 has 1 B at 1.32 Å and 4 Li (3 at 1.92 to 1.98 and 1 at 2.49 Å). O2 has 2 B at 1.39 and 1.41 Å (133° apart) and 1 Li at 1.96 Å. The shortest Li–Li distance is 2.57 Å and Li–B 2.61 Å.", "Formation energy: −2.567 eV per atom, from bcc Li (space group Im-3m), α-rhombohedral B (space group R-3m) and O₂ molecules.", "Magnetism: no moments survive from a start with parallel spins.", "Band gap (r²SCAN+D4): 6.43 eV, direct, at Γ."]}, "run_times": {"this_calculation": ["r²SCAN+D4 single point (16 atoms, 72 k-points, spin-polarised): 10 s on 4 vCPUs (Intel Xeon).", "r²SCAN+D4 single point (16 atoms, 294 k-points): 5 s on 16 vCPUs (AMD EPYC).", "r²SCAN+D4 relaxation (16 atoms, 72 k-points, 7 steps): 6 s on 16 vCPUs (Intel Xeon).", "r²SCAN+D4 single point with band energies (16 atoms, 72 k-points, bands at 136 k-points): 4 s on 16 vCPUs (AMD EPYC).", "r²SCAN+D4 single point with band energies (16 atoms, 72 k-points, bands at 39 k-points): 9 s on 4 vCPUs (Intel Xeon).", "Together these used 5.3 vCPU-minutes."]}}